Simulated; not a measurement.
{"formula": "Sb2Te3", "space_group": "R-3m", "property": "point defect", "of": {"defect": "V on Sb's site"}, "method": {"name": "HSE06 supercell at one k-point, with the atoms relaxed from where r²SCAN+rVV10 left them after a search in PBEsol, and corrected for its size, with r²SCAN+rVV10's changes of energy in a larger supercell of 95 atoms", "program": "VASP 6.6.1, with our DFT code for the band gap and the permittivities, and pydefect 0.10.1 for the correction", "known_error": "Twelve levels of V to Ni in five semiconductors, none an oxide or halide, lay 0.2 eV too near the valence band on average and up to 0.75; those tests had no larger supercell and no relaxation in the hybrid."}, "notes": ["Where V has a partly filled d or f shell, its levels are less sure, since its starting structures and spins are r²SCAN's, and a hybrid too can misplace such a shell.", "Only the nearest neighbours are listed, so longer bonds may be left out.", "The remaining notes are on the crystal's structure and ground state.", "The ground state's two gaps alone don't show whether spin–orbit coupling has inverted the bands.", "Without spin–orbit coupling, a narrow gap in r²SCAN+rVV10 of a compound of Sb, Te, Hg or Tl can be too wide as well as too narrow.", "With spin–orbit coupling a gap in r²SCAN+rVV10 is usually too narrow, unless the bands are inverted, so it needn't be nearer the real one than the gap without."], "caution": "Some of these results are doubtful; see the notes after them.", "values": {"host_band_gap_eV": 0.45, "stable_charges": [0, -1], "further_charges_may_be_stable": true, "transition_levels": [{"charges": "0/-1", "above_valence_band_eV": null, "below_conduction_band_eV": null}]}, "structure": {"cell": {"a": 4.284, "c": 30.999}, "sites": [["Sb", "6c", 0, 0, 0.3971], ["Te", "3a", 0, 0, 0], ["Te", "6c", 0, 0, 0.2148]], "relaxed_in": "r²SCAN+rVV10", "starting_structure": "a measured one from the Crystallography Open Database"}, "ground_state": {"method": "r²SCAN+rVV10", "program": "our DFT code", "energy_above_hull_meV_per_atom": 0, "magnetic_order": "none"}, "notes_on_the_results": {"notes": ["Charges from +2 to −2 were calculated, in a supercell of 50 atoms whose images lie 11.3 Å apart. There, at one mean-value k-point, away from Γ, VASP relaxed 31 defect structures with PBEsol, and then, with r²SCAN+rVV10, the best at each charge that the defect held. A relaxation stops, often at its first step in the second functional, once it is predicted to gain under 4 meV more in the first or 8 meV in the second, and that gain is counted. One that runs out of steps may have up to 50 meV left. The size correction (after Kumagai and Oba) uses a static permittivity of 26 to over 200 by axis, from our DFT code's perturbation theory with r²SCAN. That functional gives this crystal a direct gap of only 0.31 eV, so the permittivity is a rough one, from a coarse k-mesh that avoids the points of high symmetry.", "VASP then relaxed the perfect cell and five of the defect's structures in HSE06, on the same lattice but without dispersion forces. The perfect cell's atoms moved by up to 0.06 Å, which gained 0.09 eV, and the defect's structures were given the same moves beforehand. The valence-band top is the perfect cell's highest level, moved by r²SCAN's step from its k-point to the true top. The gap of 0.45 eV is HSE06's by our DFT code on r²SCAN's structure, plus the 0.01 eV by which relaxing widened it at the cell's k-point. These values leave out spin–orbit coupling, which narrows the ground state's gap by 0.20 eV.", "With r²SCAN+rVV10, VASP also relaxed the states that are stable or nearly so in a larger supercell, of 95 atoms whose images lie 14.9 Å apart, and corrected them likewise. That changed their energies by +0.07 eV at +1, −0.03 eV at 0 and −0.11 eV at −1. HSE06 wasn't run in that cell, and its energies at those charges are given the same changes.", "As the Fermi level rises through the gap, the defect's charge goes from 0 to −1. (0/−1) isn't settled: at a charge of 0, a further hole may well be held like the one before it, but this method can't show by how much. It isn't known whether the defect can turn positive.", "Counting from the valence-band top, the study from r²SCAN+rVV10's energies, in HSE06's gap of 0.44 eV on r²SCAN's structure, has (0/−1) not settled.", "At a charge of −1, with three unpaired electrons and 90% of the atoms' spin on one V, it has 6 Te at 2.88 to 2.93 Å, where Sb had 6 Te at 2.98 to 3.15 Å.", "In HSE06 some of the charge is in a band at a charge of +2, +1, 0 and −2, so those are left out.", "The defect's own relaxation in HSE06 gained 0.05 eV at −1.", "These further numbers aren't settled. A state at a charge of 0 isn't counted, since some of the charge is in a band. If it is counted, then by HSE06's own states, at +2, +1, 0, −1 and −2, (0/−1) lies 0.18 eV inside the valence band. The energy of so spread a hole depends on the cell. At its one k-point, the perfect crystal's highest filled level lies 0.29 eV below the valence-band top, and the hole gains up to 0.08 eV by exchange with itself.", "The remaining notes are on the crystal's structure and ground state.", "Learned potentials relaxed some other structures of this formula and put them higher, and DFT didn't calculate them, so one may still be lower."]}, "run_times": {"this_property": ["Our DFT code, r²SCAN single point, 2 runs (5 atoms): 3 s (64 k-points) and 5 s (338 k-points) on 4 vCPUs (AMD EPYC 9R45).", "Our DFT code, r²SCAN single point with band energies (5 atoms, 169 k-points, bands at 88 k-points): 3 s on 16 vCPUs (Intel Xeon).", "Our DFT code, r²SCAN single point with band energies, 4 runs (5 atoms): from 3 s (121 k-points, bands at 4 k-points) to 5 s (169 k-points, bands at 23 k-points) on 4 vCPUs, summing to 16 s.", "Our DFT code, HSE06 single point with band energies (5 atoms, 100 k-points, bands at 8 k-points): 64 s on 16 vCPUs (AMD EPYC).", "Our DFT code, r²SCAN DFPT permittivity and Born charges with their ground state (5 atoms, 50 k-points): 73 s on 4 vCPUs (AMD EPYC).", "Our DFT code, r²SCAN DFPT Γ-point phonons with their ground state (5 atoms, 50 k-points): 2.5 min on 4 vCPUs (AMD EPYC).", "pydefect, finite-size charge corrections, 31 runs: 2 to 3 s each on 4 vCPUs, summing to 80 s.", "Its runs, timed or not, include those on the perfect crystal, and the semilocal search for the defect's structures."]}}